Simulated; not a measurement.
{"formula": "Ca5InAl2", "space_group": "I4/mcm", "property": "electric field gradients and quadrupole couplings", "method": {"name": "r²SCAN", "program": "dft", "known_error": "These runs use the DFT code's usual PAW data, as the ground state did."}, "notes": ["The gradients are for atoms at rest. Vzz is the tensor's principal value of largest size. A coupling is the size of eQVzz/h, for the isotope's tabulated quadrupole moment Q (Stone, IAEA, INDC(NDS)-0833, 2021). A site's number counts its element's sites in the structure's order.", "Spin–orbit coupling is left out, which can move the gradients at and beside In. In our tests it moved some heavy elements' by next to nothing, and Bi's in Bi₂Se₃ by over half.", "The gradients are those of the magnetic state, whose order, uneven filling of the orbitals or slight distortion can give a site a gradient or an asymmetry that the structure's symmetry forbids. Where it makes a site's atoms differ, the largest is given. An NQR line leaves out the hyperfine field of that order, which would split it."], "caution": "Some of these results are doubtful; see the notes after them.", "values": {"sites": {"Ca1": {"Vzz_1e21_V_per_m2": 1.3, "asymmetry": 0.0, "isotope": "43Ca", "quadrupole_coupling_size_MHz": 1.28, "highest_NQR_line_MHz": 0.275}, "Ca2": {"Vzz_1e21_V_per_m2": 1.38, "asymmetry": 0.46, "isotope": "43Ca", "quadrupole_coupling_size_MHz": 1.36, "highest_NQR_line_MHz": 0.286}, "In": {"Vzz_1e21_V_per_m2": 2.92, "asymmetry": 0.0, "isotope": "115In", "quadrupole_coupling_size_MHz": 54.6, "highest_NQR_line_MHz": 9.1}, "Al": {"Vzz_1e21_V_per_m2": -2.58, "asymmetry": 0.26, "Vzz_axis": "at right angles to c (towards a neighbouring Al)", "isotope": "27Al", "quadrupole_coupling_size_MHz": 9.15, "highest_NQR_line_MHz": 2.71}}}, "structure": {"cell": {"a": 8.205, "c": 15.074}, "sites": [["Ca", "4c", 0, 0, 0], ["Ca", "16l", 0.177, 0.677, 0.1427], ["In", "4a", 0, 0, 0.25], ["Al", "8h", 0.3902, 0.8902, 0]], "relaxed_in": "r²SCAN", "starting_structure": "a calculated one from the Alexandria database"}, "ground_state": {"method": "r²SCAN", "program": "dft", "energy_above_hull_meV_per_atom": 25, "magnetic_order": "ferromagnetic", "kind_of_order_is_decided_in_this_method": false}, "notes_on_the_results": {"notes": ["By Löwdin's projections in the DFT code, Al's p orbital along the axis of Vzz holds 0.93 electrons, and the two across it 0.91 each on average. These counts move charge from anions to cations, so they compare only between sites with like neighbours, and to about 0.03 electron. In our tests an imbalance of under 0.2 electron followed the gradient poorly.", "At Ca1, Ca2 and In, a coarser mesh of k-points may change the gradient by up to a quarter, or by 0.04 × 10²¹ V/m² where it is small.", "The remaining notes are on the crystal's structure and ground state.", "The magnetic order is undecided, since no order with opposed spins was tried. DFT often gives a metal weak moments that the real one lacks, so this one's may not be real."]}, "run_times": {"this_property": ["r²SCAN single point with electric field gradients (16 atoms, 432 k-points, spin-polarised): 3.9 min on 4 vCPUs (Intel Xeon).", "r²SCAN single point with electric field gradients on a coarser k-mesh as a check (16 atoms, 200 k-points, spin-polarised): 3.7 min on 4 vCPUs (Intel Xeon).", "r²SCAN single point, 2 runs (16 atoms, 200 k-points, spin-polarised): 51 to 70 s each on 16 vCPUs (AMD EPYC).", "Together these used 63 vCPU-minutes."]}}